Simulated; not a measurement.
{"formula": "Ba5In4Te4S7", "space_group": "Imm2", "property": "lattice thermal conductivity", "of": {"temperature_K": 600}, "method": {"name": "the phonons' Boltzmann equation with three-phonon, four-phonon and isotope scattering, and wave-like tunnelling between branches, on forces from r²SCAN+rVV10", "program": "The DFT code, phono3py 4.13 and FourPhonon 1.3, with our own scripts for the force constants", "known_error": "In our test of r²SCAN near 300 K on 7 crystals with such strongly damped phonons, it was typically a factor of 1.4 from the measured value, and mostly too low."}, "notes": ["The conductivity is a mean over directions, for the perfect lattice as it is at 0 K, whether or not that survives to this temperature.", "The force constants were fitted to the forces in 70 randomly displaced supercells, with Born charges found by perturbation theory with r²SCAN.", "The strongest bonds set the cubic forces' share, which says little of a loosely held atom.", "The carriers' medians are weighted by the heat that each mode carries, and that of the free path needn't be the product of the other two. These medians follow whichever modes still carry the heat, so more scattering can raise them.", "The carriers' speed along a direction is only its part that way, and the figures that name no direction are of the mean.", "Branches are counted from the lowest at each wavevector.", "The phonons' mesh has 330 wavevectors, and a listed mode's share of the heat is that of all its equivalent wavevectors together. The modes nearest Γ also stand for the longer waves that the mesh misses, so their shares, and those of the lowest frequencies, depend on the mesh. The four-phonon rates are sampled at random, so the lifetime and share of a mode that is scattered mostly that way can be far off.", "Tunnelling between branches is in the conductivity, and is left out of the shares of the heat and of the medians.", "The grains' walls are taken to scatter every phonon. The values by axis within one grain have the bulk crystal's tunnelling.", "An element's sites are numbered in the order in which the structure lists them.", "Wavevectors q are in the reciprocal axes of the conventional cell. After ≡ comes the shortest equivalent one.", "The values leave out spin–orbit coupling.", "The remaining notes are on the crystal's structure and ground state.", "The gap in r²SCAN+rVV10 is typically 20 to 30% too narrow, by our tests."], "caution": "Some of these results are doubtful; see the notes after them.", "structure": {"cell": {"a": 4.391, "b": 39.104, "c": 7.361}, "sites": [["Ba", "2a", 0, 0, 0], ["Ba", "4d", 0, 0.1134, 0.1506], ["Ba", "4d", 0, 0.1846, 0.6505], ["In", "4d", 0, 0.302, 0.6298], ["In", "4d", 0, 0.4458, 0.0092], ["Te", "4d", 0, 0.0893, 0.6524], ["Te", "4d", 0, 0.2407, 0.0633], ["S", "2b", 0, 0.5, 0.1831], ["S", "4d", 0, 0.3418, 0.8835], ["S", "4d", 0, 0.3474, 0.3977], ["S", "4d", 0, 0.4476, 0.6744]], "relaxed_in": "r²SCAN+rVV10", "starting_structure": "a measured one from the Crystallography Open Database"}, "values": {"conductivity_W_per_m_K": 0.7, "conductivity_by_axis_W_per_m_K": {"a": 1.1, "b": 0.46, "c": 0.53}, "isotopically_pure_conductivity_W_per_m_K": 0.7, "conductivity_in_100_nm_grains_W_per_m_K": 0.62, "conductivity_by_axis_within_one_100_nm_grain_W_per_m_K": {"a": 0.99, "b": 0.41, "c": 0.48}, "frequency_below_which_heat_is_carried_in_100_nm_grains_cm-1": {"50%": 38, "90%": 99}, "percent_of_heat_by_the_lowest_three_branches_in_100_nm_grains": 38, "lattice_thermal_diffusivity_mm2_per_s": 0.54, "isochoric_heat_capacity_MJ_per_m3_K": 1.29, "heat_carriers": {"median_free_path_nm": 8.6, "median_speed_km_per_s": 1.5, "median_lifetime_ps": 5.4, "percent_of_heat_capacity_that_carries_half_the_heat": 1.3}, "heat_carriers_along_the_best_direction": {"median_speed_km_per_s": 1.2, "median_lifetime_ps": 4.7, "percent_of_heat_capacity_that_carries_half_the_heat": 1.6}, "heat_carriers_along_the_worst_direction": {"median_speed_km_per_s": 1.3, "median_lifetime_ps": 8.6, "percent_of_heat_capacity_that_carries_half_the_heat": 0.22}, "frequency_below_which_heat_is_carried_cm-1": {"50%": 34, "90%": 92}, "percent_of_heat_by_frequency_cm-1": {"0 to 20": 21, "20 to 40": 38, "40 to 60": 20, "60 to 80": 9, "80 to 100": 4, "100 to 120": 1, "120 to 140": 0, "140 to 160": 1, "160 to 180": 2, "over 180": 4}, "percent_of_heat_by_branch": {"1": 16, "2": 17, "3": 9, "4": 13, "5": 5, "6": 7, "7 to 60": 34}, "modes_that_carry_the_most_heat": [{"branch": 4, "at": "q = (1/11, 1/3, 0)", "equivalent_wavevectors": 4, "frequency_cm-1": 28, "speed_km_per_s": 3.5, "lifetime_ps": 8.3, "percent_of_heat": 2.6}, {"branch": 3, "at": "q = (0, 1/3, 0)", "equivalent_wavevectors": 2, "frequency_cm-1": 9, "speed_km_per_s": 3.3, "lifetime_ps": 54, "percent_of_heat": 2.4}, {"branch": 1, "at": "q = (1/11, 1/3, 0)", "equivalent_wavevectors": 4, "frequency_cm-1": 14, "speed_km_per_s": 1.9, "lifetime_ps": 24, "percent_of_heat": 2.2}, {"branch": 4, "at": "q = (1/11, 0, 0)", "equivalent_wavevectors": 2, "frequency_cm-1": 26, "speed_km_per_s": 3.5, "lifetime_ps": 12, "percent_of_heat": 2.2}, {"branch": 6, "at": "q = (1/11, 1/3, 1/5)", "equivalent_wavevectors": 8, "frequency_cm-1": 39, "speed_km_per_s": 2.6, "lifetime_ps": 5.7, "percent_of_heat": 1.9}, {"branch": 2, "at": "q = (1/11, 1/3, 0)", "equivalent_wavevectors": 4, "frequency_cm-1": 16, "speed_km_per_s": 2.1, "lifetime_ps": 16, "percent_of_heat": 1.8}, {"branch": 2, "at": "q = (0, 1/3, 1/5)", "equivalent_wavevectors": 4, "frequency_cm-1": 18, "speed_km_per_s": 1.8, "lifetime_ps": 14, "percent_of_heat": 1.7}, {"branch": 2, "at": "q = (1/11, 2/3, 0)", "equivalent_wavevectors": 4, "frequency_cm-1": 17, "speed_km_per_s": 1.8, "lifetime_ps": 23, "percent_of_heat": 1.5}], "heat_capacity_weighted_anharmonic_linewidth_percent_of_frequency": 4.7, "cubic_forces_at_classical_thermal_displacements_percent_of_harmonic": 29, "four_phonon_percent_of_heat_carrying_phonons_scattering": 20, "tunnelling_percent_of_conductivity": 22}, "ground_state": {"method": "r²SCAN+rVV10", "program": "dft", "energy_above_hull_meV_per_atom": 1, "magnetic_order": "none"}, "notes_on_the_results": {"notes": ["The conductivity would be 27% higher without four-phonon scattering, and 2% lower in the relaxation-time approximation.", "Our own correction for the longest sound waves, which phono3py's mesh samples poorly, gives 6% of the conductivity.", "Tunnelling isn't calculated again for the mean values without four-phonon scattering, with one isotope of each element and in grains, but is held at 0.15 W/(m K).", "By the fitted force constants, the lowest optical mode at Γ is 20 cm⁻¹, moving the atoms mostly along c, with 47% of its kinetic energy on Ba (22% on Ba2 and 22% on Ba3), 22% on Te (21% on Te1), 20% on In (13% on In1) and 11% on S; and the lowest mode of the waves that double the cell, at the zone-boundary point q = (0, 0, 1) ≡ (0, 1, 0), is 11 cm⁻¹, moving the atoms mostly along c, with 36% of its kinetic energy on Ba (19% on Ba3 and 16% on Ba2), 33% on Te (20% on Te2 and 12% on Te1), 21% on In (16% on In1) and 10% on S. Under 40 cm⁻¹ the fit can be off by tens of cm⁻¹, and can hide a weak instability.", "At 600 K its phonons are strongly damped. Heat then also shifts their frequencies, which is left out, and can change the value by a third or more.", "A separate calculation of its harmonic spectrum, by frozen waves, found no imaginary mode at its own wavevectors."]}, "run_times": {"this_property": ["Drawing of randomly displaced supercells: 2 s on 4 vCPUs (AMD EPYC).", "r²SCAN+rVV10 single point, 74 runs: from 13 s (60 atoms, 4 k-points) to 66 s (100 atoms, 8 k-points) on 16 vCPUs (AMD EPYC), summing to 35 min.", "r²SCAN DFPT permittivity and Born charges with their ground state (20 atoms, 40 k-points, 360-point k-mesh for the density and further k-points of its own for the field's response): 5.7 min on 16 vCPUs (Intel Xeon).", "phono3py and FourPhonon, phonon Boltzmann transport with three-phonon scattering and randomly sampled four-phonon processes, after a fit of force constants to given forces (20 atoms, 330 three-phonon q-points): 6.3 min on 16 vCPUs (AMD EPYC).", "Together these used 12 vCPU-hours."]}}